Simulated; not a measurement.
{"formula": "InGa3As4", "space_group": "P-43m", "property": "surface energy and band edges", "of": {"face": "(2 1 0)", "terminations": ["As, with InGa at 0.57 Å beneath it as cut", "As, with 2 Ga at 0.62 Å beneath it as cut"]}, "method": {"name": "r²SCAN+rVV10 on a slab, with HSE06 for the band edges that are marked so", "program": "dft", "known_error": "In our tests on ten faces, ionisation energies were on average 0.4 eV off in HSE06 and 0.8 in r²SCAN, and up to 1.1 and 1.7 too low (MgO), and seven faces' affinities 0.3 and 0.4 eV off on average, and up to 0.9 and 1.2; the surface energy is untested."}, "notes": ["The cut parts a slightly buckled plane of atoms, and a face that ends in the whole plane can have very different values.", "The cut breaks 6.7 Ga–As (2.46 Å) and 4.0 In–As (2.59 Å) bonds per nm², for the two new faces together.", "The slab's two sides differ, so its energy and stress are their means, and any pair of numbers is in the order of the terminations.", "The slab is bare and stoichiometric. A learned potential (PET-OMat) chose its cut and starting positions, from which r²SCAN+rVV10 relaxed it, with its middle held. A reconstruction may have been missed."], "caution": "Some of these results are doubtful; see the notes after them.", "values": {"mean_surface_energy_J_per_m2": 1.02, "ionisation_energy_eV": [4.68, 4.88], "electron_affinity_eV": [4.06, 4.26], "ionisation_energy_hse06_eV": [4.79, 5.0], "electron_affinity_hse06_eV": [3.78, 4.0], "mean_tensile_surface_stress_averaged_over_directions_N_per_m": 1.8, "outer_atoms_move_out_from_slab_middle_A": [{"As": -0.19}, {"As": -0.25}]}, "structure": {"cell": {"a": 5.757}, "sites": [["In", "1a", 0, 0, 0], ["Ga", "3c", 0, 0.5, 0.5], ["As", "4e", 0.2596, 0.2596, 0.2596]], "relaxed_in": "r²SCAN+rVV10", "starting_structure": "an ordered model of a disordered alloy, made by putting other elements into a structure from the Materials Project or the Crystallography Open Database and relaxing it with the learned potential PET-OMat", "slab": {"atoms": 48, "thickness_A": 15.4, "surface_cell": {"a": 5.76, "b": 12.87, "gamma": 90.0}}}, "ground_state": {"method": "r²SCAN+rVV10", "program": "dft", "energy_above_hull_meV_per_atom": 20, "magnetic_order": "none"}, "notes_on_the_results": {"notes": ["Relaxing forms new As–As bonds of 2.58 Å.", "It moves In atoms by up to 1.3 Å, so the values are of a face that has rearranged, and may no longer end as it was cut.", "Another cut of this face gives 0.95 J/m², as the mean of its two sides.", "The remaining notes are on the crystal's structure and ground state.", "At its size, the gap in r²SCAN+rVV10 is typically 20 to 40% too narrow, by our tests, and can be under half the real one."]}, "run_times": {"this_property": ["The learned potential PET-OMat, first guess at the structure, which DFT may not use (8 atoms): 10 s on 4 vCPUs (Intel Xeon).", "The learned potential PET-OMat, screening and relaxations of candidate slabs, 3 runs (at most 128 atoms): from 60 s (1 face) to 3.6 min (9 faces) on 16 vCPUs (Intel Xeon), summing to 5.7 min.", "r²SCAN+rVV10 single point, 15 runs (cell with vacuum): from 14 s (24 atoms, 25 k-points) to 3.2 min (48 atoms, 50 k-points) on 16 vCPUs, summing to 16 min.", "r²SCAN+rVV10 single point, 6 runs: from 12 s (8 atoms, 150 k-points) to 1.9 min (8 atoms, 1,300 k-points) on 4 vCPUs (AMD EPYC), summing to 3.5 min.", "r²SCAN+rVV10 relaxation in a fixed cell, 8 runs (cell with vacuum): from 18 s (24 atoms, 16 k-points, 5 steps) to 82 s (48 atoms, 8 k-points, 7 steps) on 16 vCPUs (AMD EPYC), summing to 6.2 min.", "r²SCAN+rVV10 single point with band energies, 4 runs (cell with vacuum): from 31 s (32 atoms, 25 k-points, bands at 20 k-points) to 2.5 min (48 atoms, 15 k-points, bands at 22 k-points) on 16 vCPUs (AMD EPYC), summing to 6.5 min.", "r²SCAN+rVV10 single point with band energies (8 atoms, 5×5×5 k-mesh, bands at 1 k-point): 7 s on 4 vCPUs (AMD EPYC).", "HSE06 single point with band energies (8 atoms, 5×5×5 k-mesh, bands at 1 k-point): 34 s on 16 vCPUs (AMD EPYC).", "HSE06 single point, 4 runs (cell with vacuum): from 3.9 min (24 atoms, 9 k-points) to 25 min (32 atoms, 6 k-points) on 16 vCPUs (AMD EPYC), summing to 56 min.", "Together these used 24 vCPU-hours.", "These runs were for 4 cuts of its faces together."]}}